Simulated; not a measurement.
{"formula": "Cu(SCN)2", "space_group": "P-1", "property": "relaxed structure and formation energy", "method": {"name": "r²SCAN+rVV10", "program": "dft", "known_error": "On crystals of molecules or chains in our tests, it missed measured formation enthalpies by 0.07 eV per atom and volumes by 3% on average."}, "notes": ["A learned potential took the relaxation's first steps, and DFT finished it. No distortion of lower symmetry was looked for, except any that an order of spins or orbitals brings, so the crystal may be unstable against one.", "The hull is built from a list of measured and predicted phases of these elements, in the same method. Most of those were relaxed by a learned potential and then loosely by DFT, which in a few left the potential's cell as it was.", "In our tests the cohesive energies of 22 transition metals missed by 0.4 eV per atom on average, and a compound carries its elements' errors in proportion.", "Our list of phases has no other structure of this formula, so none was compared.", "Its gap is called direct or indirect in the zone of the magnetic cell, which is twice as large as the crystal's primitive cell and folds its bands.", "Without a U, the gap in r²SCAN+rVV10 of a compound with moments on an open d shell can be several times too narrow.", "r²SCAN+rVV10 can choose the wrong magnetic order, or give one to a crystal that really has none."], "structure": {"cell": {"a": 3.829, "b": 5.47, "c": 6.006, "alpha": 79.43, "beta": 85.27, "gamma": 71.05}, "sites": [["Cu", "1a", 0, 0, 0], ["C", "2i", 0.2268, 0.5131, 0.7868], ["N", "2i", 0.1621, 0.7196, 0.8379], ["S", "2i", 0.3232, 0.225, 0.7145]], "relaxed_in": "r²SCAN+rVV10", "before_relaxation": {"source": "a measured one from the Crystallography Open Database", "space_group": "P-1", "cell": {"a": 3.916, "b": 5.447, "c": 6.068, "alpha": 78.48, "beta": 85.07, "gamma": 72.25}, "sites": [["Cu", "1a", 0, 0, 0], ["C", "2i", 0.2245, 0.5155, 0.7876], ["N", "2i", 0.1559, 0.7154, 0.8414], ["S", "2i", 0.3267, 0.2229, 0.7154]]}}, "values": {"formation_energy_eV_per_atom": 0.236, "energy_above_hull_meV_per_atom": 341, "cohesive_energy_eV_per_atom": 4.81, "band_gap_eV": 0.9, "gap_is_direct": true, "least_direct_gap_eV": 0.9, "density_g_per_cm3": 2.55, "volume_Å3_per_atom": 16.7, "magnetic_order": "antiferromagnetic", "kind_of_order_is_decided_in_this_method": true, "net_moment_μB_per_formula_unit": 0.0, "dimensions_of_bonding": 1, "is_polar": false, "nearest_neighbours_Å": {"C–N": 1.17, "C–S": 1.63, "Cu–N": 1.87}, "neighbours": {"Cu": "2 N at 1.87 Å (180° apart) and 2 S at 2.42 Å [CuN₂S₂ square, angles 87 to 93°; 2 more S at 3.01 Å]", "C": "1 N at 1.17 Å and 1 S at 1.63 Å (N–C–S 179°)", "N": "1 C at 1.17 Å and 1 Cu at 1.87 Å (C–N–Cu 162°)", "S": "1 C at 1.63 Å and 1 Cu at 2.42 Å (C–S–Cu 104°)"}, "shortest_distances_of_other_pairs_Å": {"Cu–Cu": 3.83}, "lowest_mixture_of_other_formulas": [{"formula": "CuS2", "space_group": "Pnnm", "share_of_atoms": 0.429, "formation_energy_eV_per_atom": -0.214, "structure_is_from": "the Materials Project"}, {"formula": "N2", "space_group": "P4_2/mnm", "share_of_atoms": 0.286, "formation_energy_eV_per_atom": -0.047, "structure_is_from": "the Materials Project"}, {"formula": "C", "share_of_atoms": 0.286}], "energy_above_that_mixture_meV_per_atom": 341}, "measured": ["Measured at 300 K: a = 3.916 Å, b = 5.447 Å, c = 6.068 Å, α = 78.48°, β = 85.07° and γ = 72.25° (Cliffe et al., Physical Review B, 2018; COD 1559345). The relaxed volume is 3.2% smaller. In the measured cell, the relaxed fractional coordinates put every atom within 0.04 Å of its measured place.", "The measured optical gap is 1.3 ± 0.1 eV, at an unstated temperature, by diffuse reflectance, on a powder, taken here to be of the form with space group P-1 (Cliffe et al., arXiv:1710.04889, 2017).", "The measured magnetic order is antiferromagnetic, in a G-type pattern, at 1.4 K, by neutron diffraction, on a powder (Cliffe et al., arXiv:1710.04889, 2017).", "The measured ordered moment of its Cu atoms is 0.3 μB, at 1.4 K, by neutron diffraction, on a powder (Cliffe et al., arXiv:1710.04889, 2017).", "The measured Néel temperature is 12 K, from the magnetic susceptibility, on a powder (Cliffe et al., arXiv:1710.04889, 2017).", "A real order can be non-collinear, or repeat over a longer distance than any of the few arrangements that are calculated.", "An ordered moment that is measured by neutrons includes the orbital part, and in an antiferromagnet is lowered by zero-point fluctuations of the spins, while a calculated one is the spin within a sphere.", "Measured: band gap 1.3 eV (triclinic chain structure, powder, diffuse reflectance).", "Measured: density 2.356 g/cm³.", "Measured: volume 17.25 Å³/atom (300 K, diffraction)."], "notes_on_the_results": {"notes": ["The strongest bonds, judged by their lengths, form chains, and the shortest contact between those is Cu–S at 3.01 Å.", "The formation energy is relative to fcc Cu, graphite, N₂ molecules and orthorhombic S₈."]}, "run_times": {"relaxation_and_ground_state": ["r²SCAN+rVV10 single point, 2 runs (7 atoms): 14 s (168 k-points, light settings) and 35 s (72 k-points, spin-polarised) on 4 vCPUs (Intel Xeon).", "r²SCAN+rVV10 single point, 18 runs (spin-polarised): from 5 s (14 atoms, 84 k-points, light settings) to 32 s (28 atoms, 42 k-points, light settings) on 16 vCPUs, summing to 4.0 min.", "r²SCAN+rVV10 relaxation, 4 runs (spin-polarised): from 34 s (7 atoms, 350 k-points, 2 steps) to 3.7 min (7 atoms, 160 k-points, 14 steps) on 16 vCPUs, summing to 7.0 min.", "r²SCAN+rVV10 single point with band energies, 2 runs (14 atoms, 175 k-points, spin-polarised): 17 s (bands at 22 k-points) and 36 s (bands at 316 k-points) on 16 vCPUs (AMD EPYC).", "Together these used 3.2 vCPU-hours."]}}